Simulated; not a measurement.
{"formula": "Ca2ZnSi3", "space_group": "Fmmm", "property": "surface energy and work function", "of": {"face": "(1 1 1)", "termination": "2 Si, with 2 Ca at 0.44 Å beneath it as cut"}, "method": {"name": "r²SCAN on a slab", "program": "dft", "known_error": "In our r²SCAN tests, work functions were 0.2 eV too low on average and up to 0.7 (37 faces of 16 crystals), and five elements' mean surface energies within 21% of measurement; compounds' are untested."}, "notes": ["The surface stress is rough: in our test on one face of a metal, it went from 0.8 to 1.9 N/m with the mesh and the thickness.", "The cut breaks 22.0 Ca–Si (3.16 to 3.20 Å), 4.4 Ca–Zn (3.20 Å) and 4.4 Si–Si (2.34 Å) bonds per nm², for the two new faces together.", "The slab is bare and stoichiometric. A learned potential (PET-OMat) chose its cut and starting positions, from which r²SCAN relaxed it. A reconstruction may have been missed, and no other thickness was tried."], "caution": "The crystal's structure or ground state is in some doubt; see the notes after the results.", "values": {"surface_energy_J_per_m2": 0.77, "work_function_eV": 4.0, "tensile_surface_stress_averaged_over_directions_N_per_m": 0.9, "outer_atoms_move_out_from_slab_middle_A": {"Si": -0.09}}, "structure": {"cell": {"a": 8.11, "b": 8.718, "c": 14.036}, "sites": [["Ca", "8f", 0.25, 0.25, 0.25], ["Ca", "8h", 0, 0.2449, 0], ["Zn", "8i", 0, 0, 0.3336], ["Si", "8i", 0, 0, 0.1659], ["Si", "16n", 0.2491, 0, 0.4169]], "relaxed_in": "r²SCAN", "starting_structure": "a calculated one, made by putting other elements into a structure from the Materials Project or the Crystallography Open Database and relaxing it with the learned potential PET-OMat", "slab": {"atoms": 24, "thickness_A": 10.9, "surface_cell": {"a": 5.95, "b": 8.11, "gamma": 109.9}}}, "ground_state": {"method": "r²SCAN", "program": "dft", "energy_above_hull_meV_per_atom": 0, "magnetic_order": "none"}, "notes_on_the_results": {"notes": ["Another cut of this face gives 0.83 J/m².", "The remaining notes are on the crystal's structure and ground state.", "Learned potentials relaxed some other structures of this formula and put them higher, and DFT didn't calculate them, so one may still be lower."]}, "run_times": {"this_property": ["The learned potential PET-OMat, first guess at the structure, which DFT may not use (12 atoms): 8 s on 4 vCPUs (Intel Xeon).", "The learned potential PET-OMat, screening and relaxations of candidate slabs, 3 runs (at most 112 atoms): from 50 s (1 face) to 4.9 min (13 faces) on 16 vCPUs (AMD EPYC), summing to 6.8 min.", "r²SCAN relaxation in a fixed cell, 8 runs (cell with vacuum): from 39 s (48 atoms, 25 k-points, 4 steps) to 87 s (48 atoms, 25 k-points, 6 steps) on 16 vCPUs (Intel Xeon), summing to 8.8 min.", "r²SCAN single point, 11 runs: from 18 s (12 atoms, 10×10×10 k-mesh) to 92 s (48 atoms, 49 k-points, cell with vacuum) on 16 vCPUs, summing to 8.8 min.", "r²SCAN single point (12 atoms, 840 k-points): 2.3 min on 4 vCPUs (Intel Xeon).", "Together these used 6.7 vCPU-hours.", "These runs were for 8 cuts of its faces together."]}}